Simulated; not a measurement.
{"formula": "BaMgSiS4", "space_group": "P2_1/m", "property": "Seebeck coefficient against doping and temperature", "of": {"carriers": "electrons"}, "method": {"name": "Boltzmann equation at a constant relaxation time, on r²SCAN's bands with spin–orbit coupling", "program": "The DFT code and BoltzTraP2 26.3.1", "known_error": "In our only tests with gaps over 1 eV in r²SCAN, on three oxides and TiCoSb, whose gaps reach 2.2 eV, it fell short of all 14 measured coefficients, typically by a third. Our checks add no k-points between the lines that a note describes, so a value can occasionally be off by several times what they show, above all where many bands cross near an edge, as in a supercell."}, "notes": ["Each mass is that of one parabolic band with as many electrons and the same conductivity or Seebeck coefficient.", "The values without an axis are for grains of all orientations side by side. In so low a symmetry the axes are the conductivity's principal ones, which are found anew at each doping and temperature.", "While one sign of carrier conducts, the coefficient depends on how the relaxation time changes with energy, and not on its length. The second set of values has scattering in proportion to the density of states, which in doped crystals missed measurements by more, nearly always falling short, and sometimes had the wrong sign.", "The highest power factor is sought among the dopings of 10¹⁷ to 10²¹ per cm³ that give the coefficient the carriers' own sign, and leave the Fermi level within 0.5 eV of the gap.", "Doping only moves the Fermi level in the static crystal's bands, which is crude at 10²¹ per cm³. Phonon drag and polarons are left out, and whether the crystal can be so doped or so heated isn't calculated.", "The remaining notes are on the crystal's structure and ground state.", "The gap in r²SCAN is typically 20 to 30% too narrow, by our tests."], "structure": {"cell": {"a": 6.072, "b": 6.831, "c": 8.38, "beta": 106.27}, "sites": [["Ba", "2e", 0.2471, 0.25, 0.067], ["Mg", "2e", 0.1663, 0.25, 0.5163], ["Si", "2e", 0.7777, 0.25, 0.684], ["S", "2e", 0.5357, 0.25, 0.4515], ["S", "2e", 0.6594, 0.25, 0.8971], ["S", "4f", 0.0191, 0.0123, 0.7105]], "relaxed_in": "r²SCAN", "starting_structure": "a calculated one from the Alexandria database"}, "values": {"net_doping_per_cm3": [1e+18, 1e+19, 1e+20, 1e+21], "seebeck_coefficient_microvolt_per_K": {"300 K": [-634, -437, -246, -89], "600 K": [-721, -522, -326, -137], "900 K": [-762, -563, -366, -172]}, "seebeck_coefficient_with_scattering_by_density_of_states_microvolt_per_K": {"300 K": [-554, -358, -179, -68], "600 K": [-669, -471, -278, -113], "900 K": [-724, -526, -329, -145]}, "seebeck_coefficient_by_axis_microvolt_per_K": {"best conducting": {"300 K": [-633, -435, -242, -82], "600 K": [-708, -510, -313, -148], "900 K": [-772, -574, -376, -181]}, "second": {"300 K": [-638, -441, -251, -95], "600 K": [-730, -532, -336, -120], "900 K": [-743, -544, -346, -149]}, "third": {"300 K": [-629, -432, -247, -94], "600 K": [-729, -531, -335, -151], "900 K": [-783, -584, -387, -199]}}, "conductivity_over_relaxation_time_1e18_per_ohm_m_s": {"300 K": [0.019, 0.19, 1.9, 17], "600 K": [0.017, 0.17, 1.7, 15], "900 K": [0.015, 0.15, 1.5, 14]}, "conductivity_over_relaxation_time_by_axis_1e18_per_ohm_m_s": {"best conducting": {"300 K": [0.026, 0.26, 2.6, 22], "600 K": [0.022, 0.22, 2.2, 20], "900 K": [0.02, 0.2, 2.0, 19]}, "second": {"300 K": [0.023, 0.23, 2.2, 21], "600 K": [0.021, 0.21, 2.1, 19], "900 K": [0.018, 0.18, 1.8, 16]}, "third": {"300 K": [0.008, 0.079, 0.76, 7.0], "600 K": [0.0072, 0.072, 0.71, 6.7], "900 K": [0.0069, 0.069, 0.69, 6.7]}}, "fermi_level_above_the_conduction_band_bottom_eV": {"300 K": [-0.12, -0.06, 0.01, 0.11], "600 K": [-0.3, -0.18, -0.06, 0.1], "900 K": [-0.5, -0.33, -0.14, 0.06]}, "conductivity_mass_in_electron_masses": {"300 K": [1.5, 1.5, 1.5, 1.7], "600 K": [1.7, 1.7, 1.7, 1.8], "900 K": [1.9, 1.9, 1.9, 2.0]}, "seebeck_mass_in_electron_masses": {"300 K": [3.0, 3.0, 3.1, 3.1], "600 K": [2.9, 2.9, 2.9, 2.7], "900 K": [2.7, 2.7, 2.6, 2.5]}, "highest_power_factor_over_relaxation_time_1e10_W_per_m_K2_s": {"300 K": 16, "600 K": 30, "900 K": 41}, "doping_at_that_power_factor_per_cm3": {"300 K": 5e+20, "600 K": 7e+20, "900 K": 1e+21}, "seebeck_coefficient_at_that_power_factor_microvolt_per_K": {"300 K": -132, "600 K": -170, "900 K": -175}, "gap_of_these_bands_eV": 2.98}, "ground_state": {"method": "r²SCAN", "program": "dft", "energy_above_hull_meV_per_atom": 78, "magnetic_order": "none"}, "notes_on_the_results": {"notes": ["The bands have a gap of 2.98 eV, against a gap of 2.98 eV without spin–orbit coupling.", "Within 0.3 eV of their bottom, the conduction bands have minima at the zone-boundary point k = (0.5, 0, −0.5) (one valley), at a point near k = (0.1, 0.2, 0.1) (4 valleys, 0.08 eV higher), at the zone-boundary point k = (0.5, 0, 0) (one valley, 0.11 eV higher), at the zone-boundary point k = (0, 0, 0.5) (one valley, 0.22 eV higher) and further off at other points. Here k is in the reciprocal axes of the conventional cell. Valleys with a barrier of under 15 meV between them count as one. Where two bands cross, the interpolation can make the crossing look like a valley.", "The sums count the calculated bands' states within 1.2 eV of the band edges, with BoltzTraP2's limit on the Fermi function's argument (fd._FD_XMAX) set to 60. For the second set, our script finds the mean squared velocity at each energy in bins of 0.005 meV, on up to eight randomly shifted k-meshes.", "BoltzTraP2 interpolated the bands from 607 k-points that symmetry leaves distinct, and misses further points near the edges by about 1 meV. The crystal's lattice planes lie up to 8.0 Å apart, so each k-point near a band edge was put on a line of 16 across the zone, at right angles to those planes. As a check, the sums were repeated with lines of half as many, and with a Fourier series that is smoother from one line to the next, each time with other random shifts. That changes the given tables of Seebeck coefficients and conductivities by 2% or less, with a coefficient's size taken as at least 86 μV/K and at most 500."]}, "run_times": {"this_property": ["r²SCAN+SOC single point with band energies, 3 runs (14 atoms, 30 k-points): from 25 s (bands at 42 k-points) to 1.8 min (bands at 203 k-points) on 16 vCPUs (Intel Xeon), summing to 2.7 min.", "r²SCAN+SOC single point with band energies, 2 runs (14 atoms, 30 k-points): 2.4 min (bands at 184 k-points) and 4.0 min (bands at 183 k-points) on 16 vCPUs (Intel Xeon).", "BoltzTraP2, band interpolation and Boltzmann transport, 3 runs (14 atoms, 13 bands): from 28 s to 33 s (both of those: 607 irreducible k-points) on 4 vCPUs (Intel Xeon), summing to 93 s.", "BoltzTraP2, band interpolation and search for valleys (14 atoms, 13 bands, 246 irreducible k-points): 4 s on 4 vCPUs (Intel Xeon).", "Together these used 2.5 vCPU-hours."]}}